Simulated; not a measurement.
{"material": "amorphous Al₀.₉Si₀.₁O₁.₅₅ on monolayer WS₂", "family": "amorphous insulators on monolayer channels", "design": {"channel": "WS2", "host": "Al", "guest": "Si", "share": 0.1, "nitrogen": 0}, "what": "one periodic stack of amorphous Al₀.₉Si₀.₁O₁.₅₅ and monolayer WS₂, with two interfaces", "formula": "Al48W12H8O86S24Si5", "method": "A stack is periodic, with one perfect trigonal prismatic sheet of 12 formula units between the two faces of a film of the insulator. The film was melted and quenched alone by the learned potential PET-MAD, with every mass set to 25 u, and four hydrogens on each face, which extra anions balance (two H₂O in an oxide). Restraints kept it within 21 Å, the anions apart, and each hydrogen on an anion near its face. That potential, with D3's dispersion, laid the sheet on the film and set the stack's height. Then r²SCAN+rVV10 relaxed its atoms for up to about eight steps at Γ, and r²SCAN at one other k-point lined up the sheet and the film's middle by the potentials at their atoms. The insulator's edges are medians over 6 cells of the glass alone, which PET-MAD quenched and r²SCAN relaxed. They are from PBE0 with 1/ε∞ of exact exchange, in one snapshot of PET-MAD's zero-point and 300 K vibrations. The sheet is cut from the 2H crystal, as r²SCAN+rVV10 relaxes that. Its edges are the free sheet's in HSE06, each moved as spin–orbit coupling moves r²SCAN's. The code is our DFT code, but for the crystal, the spin–orbit shifts and the glass's ε∞, which are VASP's.", "check_against_measurements": {"summary": "This method failed its check, against 20 barriers for holes by photoemission on MoS₂ and WS₂ of one or more layers. A change of insulator was 1.31 eV off (root mean square), where 0.5 was allowed and predicting no change gives 1.28. The values were 1.0 eV off, and the worst, one each of TiO₂ and ZnO, 2.5 eV. Three changes of channel on silica were 0.95 eV off, against 0.57. Six conduction edges by internal photoemission were from 0.4 eV too low to 1.4 eV too high. These figures are from before hydrogen was tethered to the anions in the melt. The channel's gap, which the barrier for electrons subtracts, is unchecked, as are the density, the permittivity and the bonds.", "properties": {}}, "caveats": ["The barriers rest on the dipoles of the film's faces, which the potential and the assumed amount of hydrogen set, and the standard errors leave that out. The potential feels no long-range field, and nothing keeps a film unpolarised. So a stack's barriers are for the film's middle, between faces whose own can differ by 2 eV. An insulator that is grown on a sheet may meet it quite differently, and its screening of the sheet's gap isn't included.", "A stack has a gap if r²SCAN gives it over 0.3 eV at its one k-point. The others are averaged in, and the mean is unsound if they are the majority.", "By our own rule, a cell is partly crystallised if its cations' strongest Bragg peak is over half a perfect crystal's. Glassy ones have 0.15 to 0.4 of it, and some lie between.", "The hybrid's gaps of these glasses can miss those of real films by about 2 eV either way. Silica's is 9.9 eV against a measured 8.9 (Afanas'ev and Stesmans, 2000).", "The quick quench leaves defects in some films, such as molecules of water, or silicon with under four anions."], "against_photoemission": "This very pair wasn't compared. In the check's Al₂O₃ on monolayer WS₂, the barrier for holes is 0.32 eV above one group's measured value. This design may miss by another amount.", "this_stack": {"electron_barrier_ev": 3.006, "hole_barrier_ev": 2.406, "r2scan_gap_at_one_k_point_ev": 2.296}, "mean_of_all_stacks": {"electron_barrier_ev": 1.955, "hole_barrier_ev": 3.457, "percent_with_a_gap": 93.75}, "partly_crystallised": false, "strongest_bragg_peak_of_the_cations": 0.148, "closest_pair_across_without_hydrogen": {"atoms": "S–O", "angstrom": 2.97}, "hydrogens_on_no_anion": 0, "oxygens_with_two_or_more_hydrogens": 0, "silicons_with_under_four_anions": 0, "quench_ps": 14.1, "structure_from_learned_potential": {"lattice_angstrom": [[10.97, 0.0, 0.0], [-5.485, 9.5, 0.0], [0.0, 0.0, 26.937]], "sites_fractional": [["W", 0.1645, 0.6626, 0.0561], ["S", 0.8319, 0.3306, 0.9996], ["S", 0.8322, 0.3293, 0.1152], ["W", 0.3325, 0.9966, 0.0567], ["S", 0.9974, 0.6625, 0.9988], ["S", 1.0, 0.6634, 0.115], ["W", 0.1655, 0.1629, 0.0568], ["S", 0.8316, 0.8287, 0.9991], ["S", 0.8327, 0.8302, 0.1152], ["W", 0.3323, 0.4964, 0.0567], ["S", 0.9984, 0.163, 0.9989], ["S", 0.9994, 0.1636, 0.1147], ["W", 0.4982, 0.8285, 0.0567], ["S", 0.1651, 0.4956, 0.9986], ["S", 0.165, 0.4971, 0.1139], ["W", 0.4998, 0.3297, 0.0571], ["S", 0.1656, 0.9964, 0.999], ["S", 0.166, 0.9969, 0.1147], ["W", 0.6657, 0.6625, 0.0574], ["S", 0.3328, 0.3297, 0.999], ["S", 0.3326, 0.3296, 0.1142], ["W", 0.8331, 0.9956, 0.0568], ["S", 0.4994, 0.6627, 0.999], ["S", 0.4976, 0.6628, 0.115], ["W", 0.6654, 0.1634, 0.057], ["S", 0.3328, 0.83, 0.9985], ["S", 0.3301, 0.8282, 0.1137], ["W", 0.8317, 0.4966, 0.0575], ["S", 0.4997, 0.1631, 0.999], ["S", 0.4987, 0.1622, 0.115], ["W", 0.9983, 0.8292, 0.057], ["S", 0.6656, 0.4963, 0.9993], ["S", 0.6655, 0.4964, 0.1157], ["W", 0.9985, 0.3296, 0.0569], ["S", 0.6653, 0.9956, 0.9994], ["S", 0.6668, 0.9963, 0.1138], ["Al", 0.1831, 0.6387, 0.541], ["Al", 0.9705, 0.7825, 0.6904], ["O", 0.6993, 0.6851, 0.3301], ["O", 0.7184, 0.8579, 0.4133], ["Al", 0.0605, 0.5471, 0.2696], ["Al", 0.1698, 0.2025, 0.6443], ["Al", 0.7682, 0.9419, 0.659], ["O", 0.7417, 0.1624, 0.2592], ["Al", 0.7078, 0.7123, 0.5798], ["O", 0.2734, 0.859, 0.799], ["Al", 0.7017, 0.6729, 0.7003], ["Al", 0.438, 0.9979, 0.7771], ["O", 0.3855, 0.9093, 0.2866], ["O", 0.6248, 0.6185, 0.6421], ["O", 0.5557, 0.3879, 0.4845], ["O", 0.1464, 0.3431, 0.4568], ["O", 0.1647, 0.7942, 0.5541], ["O", 0.496, 0.9353, 0.2078], ["Al", 0.5337, 0.4322, 0.6173], ["O", 0.1078, 0.6431, 0.7351], ["O", 0.8417, 0.1649, 0.798], ["O", 0.3065, 0.78, 0.6328], ["Al", 0.2663, 0.4297, 0.5106], ["Al", 0.809, 0.1875, 0.5005], ["O", 0.0666, 0.3321, 0.7283], ["Si", 0.5963, 0.4113, 0.4245], ["O", 0.9761, 0.0419, 0.5024], ["O", 0.2677, 0.2668, 0.516], ["Al", 0.906, 0.2243, 0.2918], ["O", 0.2252, 0.6318, 0.2313], ["O", 0.8456, 0.3517, 0.7244], ["O", 0.1917, 0.4777, 0.5584], ["O", 0.6496, 0.5807, 0.4276], ["Al", 0.3612, 0.1412, 0.4097], ["O", 0.3923, 0.9746, 0.7089], ["Al", 0.9586, 0.0877, 0.5721], ["O", 0.9114, 0.8207, 0.4383], ["Al", 0.3957, 0.779, 0.2484], ["O", 0.8669, 0.3908, 0.8259], ["O", 0.125, 0.6944, 0.3095], ["Al", 0.7261, 0.3195, 0.2884], ["Al", 0.0554, 0.9288, 0.4019], ["Al", 0.5812, 0.5706, 0.4965], ["Al", 0.8149, 0.5226, 0.8233], ["O", 0.8213, 0.2824, 0.6236], ["O", 0.419, 0.5702, 0.4834], ["O", 0.5246, 0.7422, 0.2616], ["O", 0.3305, 0.6264, 0.7211], ["O", 0.3776, 0.7835, 0.5347], ["O", 0.5187, 0.0297, 0.6084], ["O", 0.0527, 0.5461, 0.3924], ["Al", 0.769, 0.7331, 0.3908], ["O", 0.234, 0.4037, 0.2125], ["O", 0.7023, 0.7532, 0.5123], ["O", 0.0655, 0.3902, 0.2806], ["O", 0.5763, 0.1338, 0.8215], ["Al", 0.5474, 0.0567, 0.2583], ["O", 0.3502, 0.0913, 0.3464], ["Al", 0.1918, 0.3219, 0.2709], ["O", 0.8495, 0.8484, 0.6845], ["O", 0.1182, 0.954, 0.282], ["O", 0.7532, 0.1575, 0.9029], ["O", 0.5752, 0.3763, 0.6894], ["O", 0.8455, 0.9075, 0.2647], ["O", 0.3305, 0.3149, 0.2954], ["Al", 0.5217, 0.2168, 0.5118], ["Al", 0.2645, 0.0345, 0.7224], ["O", 0.7134, 0.3738, 0.4116], ["Al", 0.0017, 0.691, 0.585], ["Al", 0.4577, 0.9158, 0.6594], ["O", 0.1147, 0.084, 0.5902], ["Al", 0.1629, 0.6495, 0.6723], ["O", 0.8152, 0.0918, 0.6968], ["O", 0.3419, 0.3089, 0.6164], ["O", 0.3611, 0.3942, 0.7535], ["O", 0.7302, 0.0109, 0.4786], ["O", 0.1913, 0.1119, 0.6904], ["Al", 0.1284, 0.175, 0.4725], ["O", 0.0237, 0.2247, 0.6315], ["O", 0.182, 0.0903, 0.4283], ["Al", 0.7568, 0.2135, 0.844], ["O", 0.9634, 0.954, 0.3541], ["Al", 0.2424, 0.9245, 0.316], ["Al", 0.8207, 0.8946, 0.4757], ["Al", 0.0091, 0.3881, 0.5891], ["Al", 0.6831, 0.7552, 0.2735], ["O", 0.9391, 0.2313, 0.5453], ["O", 0.8342, 0.2924, 0.3364], ["O", 0.8631, 0.714, 0.5804], ["O", 0.7375, 0.5269, 0.878], ["Al", 0.3484, 0.9084, 0.5696], ["Al", 0.7427, 0.4331, 0.719], ["Al", 0.3854, 0.7138, 0.4772], ["O", 0.7976, 0.937, 0.5954], ["O", 0.4733, 0.8348, 0.432], ["Si", 0.0489, 0.671, 0.3641], ["O", 0.1006, 0.8734, 0.7385], ["O", 0.0691, 0.4751, 0.6494], ["Al", 0.9634, 0.3584, 0.7759], ["O", 0.396, 0.1503, 0.7658], ["Al", 0.244, 0.4544, 0.7483], ["Al", 0.6563, 0.2109, 0.5951], ["O", 0.6723, 0.2009, 0.5278], ["Al", 0.4542, 0.2752, 0.3182], ["O", 0.8749, 0.4918, 0.2681], ["O", 0.1428, 0.4529, 0.8048], ["O", 0.6444, 0.408, 0.3184], ["O", 0.6634, 0.4226, 0.7795], ["O", 0.0528, 0.7263, 0.6486], ["O", 0.537, 0.2044, 0.2705], ["O", 0.0271, 0.1541, 0.2869], ["Al", 0.4803, 0.3378, 0.7495], ["O", 0.9982, 0.535, 0.5606], ["O", 0.4552, 0.3229, 0.39], ["O", 0.8267, 0.6173, 0.7111], ["O", 0.8916, 0.3015, 0.4479], ["O", 0.98, 0.6759, 0.8104], ["O", 0.5805, 0.8603, 0.6753], ["Al", 0.7371, 0.0468, 0.7541], ["Al", 0.2877, 0.1775, 0.5678], ["O", 0.621, 0.7044, 0.7486], ["O", 0.1477, 0.8423, 0.3793], ["Al", 0.7734, 0.5788, 0.304], ["O", 0.3653, 0.0807, 0.5476], ["Al", 0.7702, 0.2589, 0.3975], ["Al", 0.9395, 0.2959, 0.6772], ["O", 0.5598, 0.9259, 0.7671], ["O", 0.8927, 0.6506, 0.3567], ["O", 0.5577, 0.5393, 0.5609], ["O", 0.7218, 0.6266, 0.245], ["Si", 0.6366, 0.945, 0.4263], ["O", 0.1936, 0.6028, 0.4753], ["O", 0.4608, 0.1284, 0.4548], ["Si", 0.9912, 0.9844, 0.2951], ["Al", 0.0682, 0.4504, 0.4421], ["O", 0.6691, 0.0764, 0.3921], ["Al", 0.5038, 0.7551, 0.7316], ["Si", 0.1174, 0.7558, 0.7754], ["O", 0.576, 0.3132, 0.5855], ["H", 0.5625, 0.9428, 0.1823], ["H", 0.2357, 0.5502, 0.2178], ["H", 0.3089, 0.4034, 0.194], ["H", 0.7508, 0.6206, 0.2119], ["H", 0.8398, 0.1895, 0.9204], ["H", 0.1705, 0.5198, 0.8313], ["H", 0.7956, 0.5829, 0.9049], ["H", 0.5507, 0.2066, 0.8202]]}, "structure_after_r2scan": {"lattice_angstrom": [[10.97, 0.0, 0.0], [-5.485, 9.5, 0.0], [0.0, 0.0, 26.937]], "sites_fractional": [["W", 0.1495, 0.6411, 0.0536], ["S", 0.8164, 0.3095, 0.9959], ["S", 0.8168, 0.3077, 0.1126], ["W", 0.3171, 0.9748, 0.0538], ["S", 0.9823, 0.6408, 0.9956], ["S", 0.9841, 0.6417, 0.1125], ["W", 0.1502, 0.1411, 0.0538], ["S", 0.8164, 0.8067, 0.9957], ["S", 0.8172, 0.8078, 0.1124], ["W", 0.3163, 0.4742, 0.054], ["S", 0.9834, 0.1412, 0.9955], ["S", 0.9839, 0.1416, 0.1121], ["W", 0.4825, 0.8068, 0.054], ["S", 0.1498, 0.4743, 0.9954], ["S", 0.1488, 0.4747, 0.1117], ["W", 0.4836, 0.3077, 0.054], ["S", 0.15, 0.9743, 0.9956], ["S", 0.1506, 0.9749, 0.1122], ["W", 0.6497, 0.6409, 0.0544], ["S", 0.3171, 0.308, 0.9957], ["S", 0.3167, 0.3073, 0.112], ["W", 0.8177, 0.9742, 0.0538], ["S", 0.4833, 0.6407, 0.9958], ["S", 0.4824, 0.6405, 0.1127], ["W", 0.6504, 0.1419, 0.0538], ["S", 0.3169, 0.8079, 0.9955], ["S", 0.3154, 0.8072, 0.1118], ["W", 0.8167, 0.4748, 0.0545], ["S", 0.484, 0.1416, 0.9954], ["S", 0.4835, 0.1412, 0.1122], ["W", 0.9836, 0.8078, 0.054], ["S", 0.6501, 0.4746, 0.9962], ["S", 0.6496, 0.4742, 0.1128], ["W", 0.9827, 0.3079, 0.0538], ["S", 0.6493, 0.9734, 0.9961], ["S", 0.6517, 0.9746, 0.1111], ["Al", 0.2205, 0.6617, 0.5612], ["Al", 0.9698, 0.7783, 0.6919], ["O", 0.7107, 0.7056, 0.3301], ["O", 0.726, 0.8734, 0.4139], ["Al", 0.0714, 0.5657, 0.272], ["Al", 0.1696, 0.1941, 0.6443], ["Al", 0.7616, 0.9323, 0.6587], ["O", 0.7518, 0.1793, 0.2607], ["Al", 0.7196, 0.7194, 0.5807], ["O", 0.2666, 0.8459, 0.8009], ["Al", 0.7023, 0.6694, 0.7021], ["Al", 0.4288, 0.9805, 0.7758], ["O", 0.3966, 0.9286, 0.2881], ["O", 0.6297, 0.6188, 0.6433], ["O", 0.5707, 0.4081, 0.4839], ["O", 0.1464, 0.358, 0.4563], ["O", 0.1847, 0.8182, 0.5602], ["O", 0.5024, 0.9546, 0.2082], ["Al", 0.5374, 0.4373, 0.6182], ["O", 0.0996, 0.6278, 0.7389], ["O", 0.8319, 0.1467, 0.7982], ["O", 0.293, 0.7236, 0.6294], ["Al", 0.2669, 0.454, 0.5095], ["Al", 0.814, 0.1969, 0.503], ["O", 0.0575, 0.3123, 0.7299], ["Si", 0.6088, 0.4312, 0.4238], ["O", 0.9818, 0.0582, 0.5014], ["O", 0.276, 0.2932, 0.515], ["Al", 0.9166, 0.2423, 0.2928], ["O", 0.2355, 0.6512, 0.2334], ["O", 0.84, 0.3393, 0.7259], ["O", 0.2061, 0.4838, 0.5656], ["O", 0.6587, 0.5988, 0.427], ["Al", 0.3731, 0.1623, 0.4104], ["O", 0.3681, 0.9356, 0.7047], ["Al", 0.9621, 0.0952, 0.5741], ["O", 0.9207, 0.8385, 0.4377], ["Al", 0.4056, 0.7988, 0.2497], ["O", 0.8558, 0.3721, 0.8272], ["O", 0.1368, 0.7086, 0.3133], ["Al", 0.7366, 0.3385, 0.2902], ["Al", 0.0661, 0.9512, 0.403], ["Al", 0.5891, 0.5851, 0.4974], ["Al", 0.8069, 0.5056, 0.8237], ["O", 0.8114, 0.2714, 0.6253], ["O", 0.4299, 0.5882, 0.4843], ["O", 0.538, 0.7644, 0.2606], ["O", 0.3196, 0.6083, 0.7215], ["O", 0.3981, 0.8116, 0.5349], ["O", 0.4958, 0.0238, 0.6068], ["O", 0.0626, 0.5736, 0.4002], ["Al", 0.7783, 0.7502, 0.3911], ["O", 0.2522, 0.4281, 0.2137], ["O", 0.717, 0.7638, 0.5131], ["O", 0.076, 0.4082, 0.2815], ["O", 0.5627, 0.1118, 0.8238], ["Al", 0.5585, 0.0754, 0.2594], ["O", 0.361, 0.1121, 0.3471], ["Al", 0.2026, 0.3416, 0.2714], ["O", 0.8482, 0.8441, 0.6854], ["O", 0.1295, 0.9712, 0.2826], ["O", 0.7531, 0.1358, 0.9024], ["O", 0.5758, 0.3687, 0.6872], ["O", 0.8588, 0.927, 0.2652], ["O", 0.3418, 0.3349, 0.2954], ["Al", 0.538, 0.2418, 0.511], ["Al", 0.2567, 0.0108, 0.7189], ["O", 0.7271, 0.3959, 0.4099], ["Al", 0.0192, 0.708, 0.5888], ["Al", 0.4338, 0.8855, 0.6518], ["O", 0.1235, 0.095, 0.5857], ["Al", 0.1589, 0.6294, 0.6773], ["O", 0.8046, 0.0793, 0.6969], ["O", 0.3447, 0.3134, 0.6189], ["O", 0.3535, 0.3743, 0.7514], ["O", 0.7338, 0.0208, 0.4803], ["O", 0.1837, 0.0843, 0.6845], ["Al", 0.1354, 0.1944, 0.4732], ["O", 0.0181, 0.2097, 0.6337], ["O", 0.1947, 0.1111, 0.4299], ["Al", 0.7457, 0.1936, 0.8442], ["O", 0.9784, 0.9807, 0.355], ["Al", 0.2545, 0.9451, 0.3176], ["Al", 0.8284, 0.9082, 0.4762], ["Al", 0.0161, 0.3966, 0.5911], ["Al", 0.6957, 0.7753, 0.2733], ["O", 0.9459, 0.243, 0.5473], ["O", 0.8459, 0.3097, 0.3382], ["O", 0.8762, 0.7235, 0.5842], ["O", 0.7246, 0.5061, 0.8781], ["Al", 0.3625, 0.9463, 0.5565], ["Al", 0.7418, 0.4254, 0.7184], ["Al", 0.3919, 0.7286, 0.4788], ["O", 0.8004, 0.9369, 0.5954], ["O", 0.4784, 0.8481, 0.4325], ["Si", 0.0593, 0.6919, 0.3672], ["O", 0.0921, 0.8618, 0.7423], ["O", 0.0576, 0.4579, 0.6536], ["Al", 0.9554, 0.341, 0.7773], ["O", 0.395, 0.1312, 0.76], ["Al", 0.2357, 0.4353, 0.7489], ["Al", 0.6487, 0.2081, 0.597], ["O", 0.6726, 0.2032, 0.5299], ["Al", 0.4649, 0.2954, 0.3188], ["O", 0.8864, 0.5106, 0.2698], ["O", 0.1356, 0.4333, 0.806], ["O", 0.6545, 0.429, 0.3186], ["O", 0.658, 0.4123, 0.778], ["O", 0.0643, 0.7287, 0.6531], ["O", 0.5484, 0.2228, 0.2722], ["O", 0.0396, 0.1738, 0.2865], ["Al", 0.4765, 0.3217, 0.7466], ["O", 0.0233, 0.5554, 0.5672], ["O", 0.4661, 0.3433, 0.39], ["O", 0.8253, 0.6111, 0.7117], ["O", 0.8929, 0.3181, 0.4521], ["O", 0.9714, 0.6618, 0.8134], ["O", 0.5692, 0.848, 0.6711], ["Al", 0.7279, 0.0298, 0.754], ["Al", 0.2965, 0.2017, 0.5653], ["O", 0.6186, 0.7059, 0.748], ["O", 0.1583, 0.8645, 0.3805], ["Al", 0.7853, 0.5992, 0.3046], ["O", 0.3707, 0.1068, 0.5395], ["Al", 0.7783, 0.2749, 0.3992], ["Al", 0.9303, 0.2803, 0.6783], ["O", 0.5496, 0.9128, 0.7649], ["O", 0.9038, 0.6718, 0.3573], ["O", 0.5683, 0.5488, 0.5616], ["O", 0.737, 0.6475, 0.2452], ["Si", 0.6428, 0.9589, 0.4273], ["O", 0.2057, 0.6057, 0.4853], ["O", 0.4828, 0.1543, 0.4527], ["Si", 0.0044, 0.0049, 0.2957], ["Al", 0.0703, 0.4699, 0.4484], ["O", 0.6791, 0.0922, 0.3934], ["Al", 0.4931, 0.7435, 0.7286], ["Si", 0.1092, 0.7428, 0.7782], ["O", 0.5769, 0.3181, 0.584], ["H", 0.5682, 0.9577, 0.1833], ["H", 0.2474, 0.57, 0.22], ["H", 0.3373, 0.4364, 0.2001], ["H", 0.7788, 0.6507, 0.2136], ["H", 0.8397, 0.1404, 0.9118], ["H", 0.1647, 0.5022, 0.8319], ["H", 0.762, 0.5912, 0.8969], ["H", 0.5295, 0.1781, 0.8284]]}, "definitions": "The barrier for holes is the channel's valence edge less the insulator's, and that for electrons is the insulator's conduction edge less the channel's. By our own rule, the glass's valence edge passes over one filled level for every 20 anions, which in oxides usually puts it 0.2 to 0.7 eV under the highest, and with nitrogen can put it further. Its conduction edge passes over up to as many empty levels that are spread over fewer than ten atoms.", "run_times": ["r²SCAN and HSE06 on the channel in our DFT code, 2 runs (3 to 12 atoms): 22 to 28 s each on 16 vCPUs (AMD EPYC, Intel Xeon).", "melt, quench and vibrations of the glass with PET-MAD, 6 runs (125 atoms): 2,697 to 4,099 s each on 4 vCPUs (AMD EPYC).", "r²SCAN relaxation of the glass in our DFT code, 6 runs (125 atoms): 99 to 333 s each on 16 vCPUs (AMD EPYC, Intel Xeon).", "levels of the glass in our DFT code, once with HSE06 and twice with dielectric-dependent PBE0, 6 runs (125 atoms): 133 to 356 s each on 16 vCPUs (AMD EPYC, Intel Xeon).", "melt and quench of the film with PET-MAD, 16 runs (147 atoms): 881 to 2,013 s each on 4 vCPUs (Intel Xeon).", "relaxation of the sheet on the film with PET-MAD and D3, 16 runs (183 atoms): 630 to 2,398 s each on 4 vCPUs (AMD EPYC).", "r²SCAN+rVV10 relaxation of the stack in our DFT code, 16 runs (183 atoms): 53 to 1,229 s each on 16 vCPUs (AMD EPYC, Intel Xeon)."]}